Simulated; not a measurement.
{"formula": "Rb3TlAu6Se5", "space_group": "P31m", "property": "Mössbauer parameters", "of": {"nucleus": "197Au"}, "method": {"name": "r²SCAN+rVV10", "program": "dft", "known_error": "Those of linear gold(I) were 11 to 38% too small, and those of square-planar gold(III) up to 1.9 mm/s off, most of all where the measured one is near zero."}, "notes": ["Spin–orbit coupling is left out, which can move the gradients at and beside Tl and Au. In our tests it moved some heavy elements' by next to nothing, and Bi's in Bi₂Se₃ by over half.", "The line was fitted to shifts from −1.47 to +2.45 mm/s, so one outside that range may be further off.", "The remaining notes are on the crystal's structure and ground state.", "The gap in r²SCAN+rVV10 is typically 20 to 30% too narrow, by our tests.", "With spin–orbit coupling a gap in r²SCAN+rVV10 is usually too narrow, so it needn't be nearer the real one than the gap without."], "values": {"sites": {"Au": {"isomer_shift_mm_per_s": null, "quadrupole_splitting_mm_per_s": -4.94, "Vzz_1e21_V_per_m2": -46.4, "asymmetry": 0.14, "Vzz_axis": "towards a neighbouring Se"}}}, "structure": {"cell": {"a": 10.167, "c": 5.065}, "sites": [["Rb", "3c", 0.3915, 0, 0], ["Tl", "1a", 0, 0, 0.4305], ["Au", "6d", 0.1687, 0.7177, 0.5288], ["Se", "2b", "1/3", "2/3", 0.2506], ["Se", "3c", 0.7592, 0, 0.8151]], "relaxed_in": "r²SCAN+rVV10", "starting_structure": "a calculated one, made by putting other elements into a structure from the Materials Project or the Crystallography Open Database and relaxing it with the learned potential PET-OMat"}, "ground_state": {"method": "r²SCAN+rVV10", "program": "dft", "energy_above_hull_meV_per_atom": 32, "magnetic_order": "none"}, "notes_on_the_results": {"notes": ["The parameters are for atoms at rest. Velocities are for the γ ray of 77.3 keV. The splitting has the sign of eQVzz, for the ground level's tabulated quadrupole moment Q of +547 mb (Stone, IAEA, INDC(NDS)-0833, 2021).", "At Au the isomer shift comes out as +2.48 mm/s.", "By Löwdin's projections in the DFT code, Au's d orbitals hold 9.74 electrons, and dxy + dx²−y² − (dxz + dyz)/2 − dz² is +0.21, with z along the axis of Vzz. These counts move charge from anions to cations, so they compare only between sites with like neighbours, and to about 0.03 electron. A positive imbalance makes Vzz more positive, but uneven p orbitals, which aren't counted, often outweigh it.", "The isomer shift is against a source in Pt, from the density at the nucleus by a straight line that is fitted to the measured shifts of 12 sites. It misses those by nearly a fifth of their range, so the shift isn't given as a value."]}, "run_times": {"this_property": ["r²SCAN+rVV10 single point with electric field gradients (15 atoms, 128 k-points): 80 s on 4 vCPUs (Intel Xeon).", "r²SCAN+rVV10 single point (15 atoms, 128 k-points): 41 s on 16 vCPUs (Intel Xeon).", "Together these used 16 vCPU-minutes."]}}